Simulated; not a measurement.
{"formula": "TlCoF3", "space_group": "Pm-3m", "property": "band gap and magnetic moments under pressure", "method": {"name": "r²SCAN+U (U = 2.3 eV on Co), from cells of slightly less and more volume with the shape and atoms relaxed, at 0 K", "program": "dft", "known_error": "In our tests of r²SCAN on nine mostly stiff crystals without moments, the gap's dE/d ln V was on average 1.0 eV from the measured one and its dE/dP 7 meV per GPa, though a soft crystal's error per GPa can be many times that, and those tests say nothing of a magnet's slopes."}, "notes": ["The slopes leave out spin–orbit coupling, which can change them.", "The remaining notes are on the crystal's structure and ground state.", "In our tests on five chlorides and bromides, the gap in r²SCAN with a U was up to 1.5 eV too narrow. We have tested no fluoride, whose gap may be several eV too narrow.", "r²SCAN+U can choose the wrong magnetic order, or give one to a crystal that really has none."], "structure": {"cell": {"a": 4.136}, "sites": [["Tl", "1a", 0, 0, 0], ["Co", "1b", 0.5, 0.5, 0.5], ["F", "3c", 0, 0.5, 0.5]], "relaxed_in": "r²SCAN+U (U = 2.3 eV on Co)", "starting_structure": "a calculated one from the Materials Cloud three-dimensional crystals database, as copied in the data set Massive Atomic Diversity"}, "values": {"gap_slope_with_pressure_meV_per_GPa": -16.1, "gap_slope_with_log_volume_eV": 1.37, "least_direct_gap_slope_with_log_volume_eV": 1.12, "log_moment_slope_with_log_volume": 0.06, "hydrostatic_bulk_modulus_GPa": 85.3}, "ground_state": {"method": "r²SCAN+U", "program": "dft", "energy_above_hull_meV_per_atom": 0, "band_gap_eV": 3.83, "band_gap_with_spin_orbit_eV": 3.82, "magnetic_order": "antiferromagnetic"}, "notes_on_the_results": {"notes": ["With 2% less and more volume (steps of 0.02 in ln V), and the shape and atoms relaxed, in the same magnetic order, the pressure changes by +1.79 and −1.63 GPa, which is a bulk modulus of 85.3 GPa.", "The r²SCAN+U gap changes by −28 meV when squeezed and by +27 meV when stretched, so dE/d ln V is 1.37 eV and dE/dP is −16.1 meV per GPa.", "The least direct gap changes by −23 meV when squeezed and by +22 meV when stretched, so its dE/d ln V is 1.12 eV and its dE/dP is −13.1 meV per GPa.", "The integral of the spin density's size, which is 0.58 μB per atom, changes by −0.12% when squeezed and by +0.12% when stretched, so d ln m/d ln V is 0.06."]}, "run_times": {"this_property": ["r²SCAN+U relaxation in a fixed cell, 5 runs (10 atoms, 7×7×7 k-mesh, spin-polarised, 1 step): 5 to 13 s each on 16 vCPUs, summing to 43 s.", "r²SCAN+U single point with band energies, 3 runs (10 atoms, 7×7×7 k-mesh, bands at 37 k-points, spin-polarised): 8 to 14 s each on 16 vCPUs, summing to 35 s.", "Together these used 21 vCPU-minutes."]}}